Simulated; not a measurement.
{"property": "adsorption energy", "adsorbate": "AlMe2Cl", "adsorbate_name": "chlorodimethylaluminium", "adsorbate_formula": "C2H6AlCl", "surface": "bare Ir(111)", "series": ["Adsorption of the methylaluminium chlorides on bare Ir(111), changing the number of Cl", "Adsorption of compounds of Al on bare Ir(111), changing the ligands", "Adsorption of AlMe2Cl on the close-packed faces of bare metals, changing the metal"], "definition": "The energy of the slab with one adsorbate, less those of the relaxed clean slab and the free adsorbate, so that a negative one means binding. It has no zero-point, thermal or spin–orbit term.", "method": "Plane-wave PAW DFT, with a dipole correction and Gaussian smearing of 0.2 eV, extrapolated to none. r²SCAN+rVV10 relaxed the slabs at a cutoff of 570 eV with a shifted 2×2 mesh, and their energies are single points with a shifted 3×3 mesh. rev-vdW-DF2 and vdW-DF2 each relaxed the lowest structure and its references again, with no search of its own (so a looser form may be lower in it) and with the slab scaled to its own lattice, at 510 eV (570 for vdW-DF2). The free adsorbate is in a box, at Γ with 0.01 eV of smearing, relaxed from a conformer that the learned potential OrbMol chose. The DFT code's cutoffs are the middle of a smooth edge, and its single points have its search for lower electronic states. The slab's runs have no spin.", "slab": "The slab was cut from the bulk crystal, with 4 atomic layers. The lowest 2 are held at the bulk's places. Its cell has 64 Ir, and one adsorbate on one side, which is 0.98 per nm².", "search": "The learned potential PET-MAD with D3 and another learned potential proposed poses from 240 starts and 48 further moves. DFT took a few steps in 8 trials, and went on to relax 3. The search was for the whole molecule, and didn't look for its reactions, whose products may lie much lower. Starts were put in contact, so a barrier may lie between the gas and a structure here.", "known_errors": "Against 16 measured energies of NH₃ and small organic molecules on Cu, Ag, Au and Pt, r²SCAN+rVV10 failed our check. It missed them by 0.22 eV on average (31% of their mean), always binding too strongly, and changes between like cases by 0.22 eV (42%). The other methods' errors in the energies were 11% in rev-vdW-DF2, 34% in vdW-DF2 and 55% in RPBE (4 cases). None of those adsorbates had Al or Cl. Against the RPA on its own structures, on Cu, Ru, Mo and TiN, r²SCAN+rVV10 bound molecules more strongly by 0.42 eV on average (44%, in 38 cases), and atoms and radicals by 0.45 eV (12%, in 17). rev-vdW-DF2 did so by 21% and 13%. In 70 random cases, two searches that were at least as thorough as this one differed by over 0.05 eV in five (by up to 1.2 eV, or about 50%), and in a sixth only one of them found a minimum with the molecule whole. So a lower structure is missed in a few per cent or more. In 25 cases, 1.3 to 2 times the area moved the energy by 0.02 eV on average (1%), and 0.19 at most. On ten metallic faces two more held layers moved CO's and O's energies by 0.06 eV on average (2%), and by 0.13 at most. ", "notes": ["The energies count from a single molecule, but its vapour can be largely dimers or larger clusters, from which it would bind less strongly."], "doubts": ["Some of these results are doubtful; see the notes after them."], "adsorption_energy_eV": {"r²SCAN+rVV10": -2.44, "rev-vdW-DF2": -2.06, "vdW-DF2": null}, "why_null": {"vdW-DF2": "It didn't keep this form in that functional. It is split into CH3AlCl (bonded to the surface's Ir) and CH3 (bonded to the surface's Ir). Within the adsorbate 1 Al–C bond opened."}, "agreement": "The 2 functionals agree on the sign. They span 0.38 eV, or 16% of r²SCAN+rVV10's value.", "the_same_from_half_of_[AlMe2Cl]2_eV": {"r²SCAN+rVV10": -1.72, "rev-vdW-DF2": -1.42, "vdW-DF2": null}, "in_r²SCAN+rVV10": {"geometry": {"about": "A bond here is a distance within 0.4 Å of the sum of two covalent radii, or 0.3 Å with H.", "binding": "Its Al is bonded to 3 Ir of the surface; 1 of its C is bonded to 1 Ir of the surface; its Cl is bonded to 1 Ir of the surface.", "bonds_to_the_surface": {"adsorbate Al (which had bonds to 2 C and 1 Cl) to surface Ir": {"ang": [2.46, 2.56, 2.94], "bond_index_ICOBI": [0.48, 0.3, 0.14]}, "adsorbate C (which had bonds to 1 Al and 3 H) to surface Ir": {"ang": [2.17], "bond_index_ICOBI": [0.55]}, "adsorbate Cl (which had bonds to 1 Al) to surface Ir": {"ang": [2.48], "bond_index_ICOBI": [0.28]}}, "height_of_its_lowest_Al_over_the_outermost_Ir_ang": 2.14, "its_most_changed_bonds_free_and_adsorbed_ang": {"Al–C": [[1.937, 2.299], [1.937, 1.944]], "Al–Cl": [[2.112, 2.267]], "C–H": [[1.091, 1.105], [1.091, 1.094], [1.094, 1.096], [1.094, 1.093]]}, "angles_free_and_adsorbed_deg": {"at its bonded Al": [[116.4, 116.5, 127.1], [98.2, 99.6, 110.5]]}, "largest_move_in_the_slab_but_for_H_ang": {"Ir": 0.22}, "shortest_distance_to_its_periodic_images_ang": 6.04}, "parts_of_the_energy_eV": {"straining_the_slab": 0.36, "straining_the_adsorbate": 2.64, "between_its_periodic_images_without_the_slab": -0.01, "joining_the_two_in_those_shapes": -5.43}, "rVV10's_term_within_the_whole_eV": -0.6, "bader_charges_e": {"net_on_the_adsorbate's_atoms": 0.66, "at_its_closest_bonds_before_and_after": {"adsorbate C (which had bonds to 1 Al and 3 H)": [-0.77, -0.36], "adsorbate Cl (which had bonds to 1 Al)": [-0.85, -0.66], "adsorbate Al (which had bonds to 2 C and 1 Cl)": [2.36, 2.34], "surface Ir": [-0.07, -0.57]}}, "dipole_of_the_free_adsorbate_debye": 2.09, "work_function_clean_and_covered_eV": [5.63, 5.11], "d_band_centre_of_the_clean_site_from_the_fermi_level_eV": {"Ir": -2.32}, "structure": {"about": "In Å, from the slab's nearest atom, with z along the outward normal.", "cell_ang": [[10.844, 0.0, 0.0], [-5.422, 9.391, 0.0], [0.0, 0.0, 28.0]], "adsorbate": ["Al 1.12 1.25 1.94", "C -0.41 -0.46 2.08", "H -0.82 -1.48 2.07", "H -1.17 0.18 2.53", "H 0.43 -0.58 2.79", "C 0.61 2.27 3.52", "H -0.39 2.68 3.39", "H 1.30 3.11 3.65", "H 0.63 1.66 4.43", "Cl 2.99 0.04 2.34"], "nearest_atoms_of_the_slab": ["Ir 0.00 0.00 0.00", "Ir 1.42 2.44 -0.19", "Ir 2.81 0.01 -0.13", "Ir -1.32 -2.34 -0.23", "Ir -2.69 0.03 -0.23", "Ir 1.42 -2.35 -0.22", "Ir -1.31 2.40 -0.21", "Ir 5.50 0.03 -0.23", "Ir 4.13 -2.34 -0.22", "Ir 4.13 2.41 -0.23"]}}, "as_the_other_functionals_relaxed_it": {"rev-vdW-DF2": {"lattice_longer_by_percent": 0.6, "bond_from_its_Al_to_Ir_ang": 2.47}}, "orbital_levels_from_the_vacuum_eV": {"about": "An empty level within 1.2 eV of the vacuum is left out.", "r²SCAN+rVV10": {"free_adsorbate": {"highest_filled": -6.88}}}, "notes_on_the_results": {"doubts": ["It counts as whole, but has 1 Al–C bond stretched by over 18%, and so has gone part of the way to a reaction."]}, "runs_below": "They are those on the slab with its adsorbate, and any that ran out of memory. The references' had like inputs, and are left out with their warnings. The first steps were stopped after six on purpose, which the DFT code can call a failure.", "run_times": ["relaxations with a learned potential, and not DFT (74 atoms): 25 s on one shared H100.", "search for poses with the learned potential PET-MAD-S 1.6.0 and D3 (74 atoms): 1,498 s on 16 vCPUs (AMD EPYC).", "r²SCAN+rVV10 first steps from several poses in the DFT code, 2 runs (74 atoms): 1,083 to 1,180 s each on 8 vCPUs (AMD EPYC).", "r²SCAN+rVV10 relaxation, 2 runs (74 atoms): 387 to 573 s each on 8 vCPUs (AMD EPYC).", "r²SCAN+rVV10 single point (74 atoms): 948 s on 8 vCPUs (AMD EPYC).", "rev-vdW-DF2 relaxation (74 atoms): 233 s on 8 vCPUs (AMD EPYC).", "rev-vdW-DF2 single point (74 atoms): 105 s on 8 vCPUs (AMD EPYC).", "vdW-DF2 relaxation (74 atoms): 270 s on 8 vCPUs (AMD EPYC).", "vdW-DF2 single point (74 atoms): 104 s on 8 vCPUs (AMD EPYC).", "run in the DFT code that needed more memory: 62 s on 8 vCPUs (AMD EPYC)."]}